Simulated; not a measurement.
{"material": "AlN with Mg on 12.5% of the cation sites and Mo on 4.17% of the cation sites, stress-free", "series": ["AlN with 3n Mg on cation sites and n Mo on cation sites, in a cell of 48 formula units, stress-free: the number n changes"], "method": "Plane-wave PAW DFT in our DFT code, with static nuclei, in a neutral periodic cell of 48 formula units, Al40Mg6Mo2N48. Structures were searched with the learned potential PET-MAD, which also proposed the steps, and relaxed on r²SCAN+rVV10's forces at the k-point (¼, ¼, ¼). Values in r²SCAN, PBEsol and LDA are each relaxed again in that functional, on its own lattice, and HSE06's are single points on the r²SCAN+rVV10 structures. Energies, gaps and charges are taken on four k-points that include Γ, after a search for lower electronic states, which also tries spin in the main method, and in the others if the gap is narrow. A gap is between the last filled and the first empty level there, a defect's included. The smooth cutoff is centred at 570 eV, or 510 eV in HSE06. The cell's size and c/a are free, and it keeps its hexagonal or cubic shape. The cations are in one fixed quasi-random arrangement. Coordinations are Hoppe's effective ones, with their weighted bond lengths. The layered structure is the wurtzite's own cell, relaxed with each column's mean buckling held at zero, so it needn't be a minimum. Rock salt and zinc blende have a quasi-random arrangement of their own. Two cells' levels are lined up by the mean electrostatic potential at their N atoms. There is no vibrational, surface or interface energy.", "known_errors": ["The checks against measurements give mean differences, for r²SCAN+rVV10 unless another method is named. Our marks were set beforehand. A value's is in brackets, and changes between compositions or stresses have to be within 50% of their size, with 80% going the right way.", "The lattice constant a, against AlScN and GaScN films: 0.8% off on 13 values (mark 1%); the changes are 31% off; 9 of 9 go the right way. This met our marks.", "The ratio c/a, against AlScN, AlBN, GaScN and ZnMgO films: 0.9% off on 20 values (mark 1.5%); the changes are 33% off; 12 of 12 go the right way. This met our marks.", "The HSE06 gap, against AlScN, AlBN, AlYN and ZnMgO films: 12% off on 13 values (mark 10%); the changes are 39% off; 7 of 8 go the right way. This missed our marks.", "The dopant's share past which rock salt is lower than wurtzite, against where it first appears in films: 33% off on 4 values (mark 25%). This missed our marks. It's 49% against 35 to 40% in AlScN, 37% against 58% in ZnMgO, and 19% against 30% in AlCrN.", "Other dopants weren't checked, nor the effects of vacancies or strain.", "VASP's r²SCAN+rVV10 differs by 1% on 7 energies (of 339 meV per formula unit on average).", "In undoped crystals, on 33 energies (of 350 meV per formula unit on average), the differences from the RPA are 3% for r²SCAN+rVV10, 5% for r²SCAN, 9% for PBEsol, 6% for LDA and 4% for HSE06.", "A doped cell's stress-free phases are searched twice, the second time harder. So a lower form may remain.", "Another quasi-random arrangement of the dopants changed 36 energies between phases by 5% on average, and 27 meV per formula unit at most."], "energy_over_the_wurtzite_phase_meV_per_formula_unit": {"layered hexagonal (held flat)": {"r²SCAN+rVV10": 128.8, "r²SCAN": 139.2, "PBEsol": 99.8, "LDA": 92.1, "HSE06": 130.4, "methods_agree_on_the_sign": "yes"}, "rock salt": {"r²SCAN+rVV10": 185.7, "r²SCAN": 228.2, "PBEsol": 104.7, "LDA": 83.9, "HSE06": 187.4, "methods_agree_on_the_sign": "yes"}, "zinc blende": {"r²SCAN+rVV10": 53.5, "r²SCAN": 53.4, "PBEsol": 48.9, "LDA": 50.2, "HSE06": 56.2, "methods_agree_on_the_sign": "yes"}}, "lowest_of_these": {"r²SCAN+rVV10": "wurtzite", "r²SCAN": "wurtzite", "PBEsol": "wurtzite", "LDA": "wurtzite", "HSE06": "wurtzite"}, "changes": {"from": "AlN, stress-free", "the layered hexagonal (held flat) phase's energy over the wurtzite phase's, in meV per formula unit": {"r²SCAN+rVV10": -88.6, "r²SCAN": -88.2, "PBEsol": -84.9, "LDA": -89.1, "HSE06": -85.5, "methods_agree_on_the_sign": "yes"}, "the rock salt phase's energy over the wurtzite phase's, in meV per formula unit": {"r²SCAN+rVV10": -115.2, "r²SCAN": -114.0, "PBEsol": -104.0, "LDA": -110.1, "HSE06": -103.0, "methods_agree_on_the_sign": "yes"}, "the zinc blende phase's energy over the wurtzite phase's, in meV per formula unit": {"r²SCAN+rVV10": 5.6, "r²SCAN": 5.1, "PBEsol": 4.4, "LDA": 5.1, "HSE06": 3.9, "methods_agree_on_the_sign": "yes"}, "the wurtzite phase's gap, in eV": {"r²SCAN+rVV10": -3.81, "r²SCAN": -3.81, "PBEsol": -3.2, "LDA": -3.55, "HSE06": -3.76, "methods_agree_on_the_sign": "yes"}, "the wurtzite phase's last filled and first empty levels, in eV": {"HSE06": [0.89, -2.86]}}, "phases": {"wurtzite": {"search": "PET-MAD relaxed 51 starts, of which 51 kept this phase, and r²SCAN+rVV10 refined 2.", "r²SCAN+rVV10": {"a_A": 3.157, "c_A": 4.992, "c_over_a": 1.581, "mean_u": 0.3852, "least_and_most_buckling_of_a_column_A": [0.41, 0.65], "volume_per_cation_site_A3": 21.54, "by_element": {"Al": {"coordination": 3.9, "bond_A": 1.888, "bader_charge_e": 2.5}, "Mg": {"coordination": 3.9, "bond_A": 2.045, "bader_charge_e": 1.7}, "Mo": {"coordination": 3.9, "bond_A": 1.867, "bader_charge_e": 2.27}, "N": {"coordination": 3.8, "bond_A": 1.901, "bader_charge_e": -2.39}}}, "r²SCAN": {"a_A": 3.16, "c_A": 5.001}, "PBEsol": {"a_A": 3.166, "c_A": 4.998}, "LDA": {"a_A": 3.141, "c_A": 4.955}, "gap_eV": {"r²SCAN+rVV10": 1.08, "r²SCAN": 1.09, "PBEsol": 0.91, "LDA": 0.87, "HSE06": 1.87}}, "layered hexagonal (held flat)": {"r²SCAN+rVV10": {"a_A": 3.327, "c_A": 4.199, "c_over_a": 1.262, "mean_u": 0.5, "least_and_most_buckling_of_a_column_A": [0.0, 0.0], "volume_per_cation_site_A3": 20.12, "by_element": {"Al": {"coordination": 4.5, "bond_A": 1.945, "bader_charge_e": 2.52}, "Mg": {"coordination": 4.8, "bond_A": 2.072, "bader_charge_e": 1.71}, "Mo": {"coordination": 4.4, "bond_A": 1.922, "bader_charge_e": 2.29}, "N": {"coordination": 4.5, "bond_A": 1.957, "bader_charge_e": -2.41}}}, "r²SCAN": {"a_A": 3.331, "c_A": 4.206}, "PBEsol": {"a_A": 3.339, "c_A": 4.202}, "LDA": {"a_A": 3.313, "c_A": 4.159}, "gap_eV": {"r²SCAN+rVV10": 0.62, "r²SCAN": 0.64, "PBEsol": 0.49, "LDA": 0.47, "HSE06": 1.31}, "last_filled_and_first_empty_levels'_shifts_from_the_wurtzite_phase_eV": {"HSE06": [0.49, -0.07]}}, "rock salt": {"search": "PET-MAD relaxed 51 starts, of which 51 kept this phase, and r²SCAN+rVV10 refined 2.", "r²SCAN+rVV10": {"a_A": 4.087, "volume_per_cation_site_A3": 17.07, "by_element": {"Al": {"coordination": 5.9, "bond_A": 2.027, "bader_charge_e": 2.54}, "Mg": {"coordination": 5.9, "bond_A": 2.114, "bader_charge_e": 1.72}, "Mo": {"coordination": 5.5, "bond_A": 1.993, "bader_charge_e": 2.39}, "N": {"coordination": 5.8, "bond_A": 2.036, "bader_charge_e": -2.43}}}, "r²SCAN": {"a_A": 4.092}, "PBEsol": {"a_A": 4.096}, "LDA": {"a_A": 4.061}, "gap_eV": {"r²SCAN+rVV10": 0.85, "r²SCAN": 0.88, "PBEsol": 0.63, "LDA": 0.59, "HSE06": 1.48}, "last_filled_and_first_empty_levels'_shifts_from_the_wurtzite_phase_eV": {"HSE06": [0.19, -0.2]}}, "zinc blende": {"search": "PET-MAD relaxed 51 starts, of which 51 kept this phase, and r²SCAN+rVV10 refined 2.", "r²SCAN+rVV10": {"a_A": 4.424, "volume_per_cation_site_A3": 21.65, "by_element": {"Al": {"coordination": 3.9, "bond_A": 1.891, "bader_charge_e": 2.49}, "Mg": {"coordination": 3.8, "bond_A": 2.031, "bader_charge_e": 1.69}, "Mo": {"coordination": 3.9, "bond_A": 1.864, "bader_charge_e": 2.25}, "N": {"coordination": 3.8, "bond_A": 1.903, "bader_charge_e": -2.38}}}, "r²SCAN": {"a_A": 4.43}, "PBEsol": {"a_A": 4.435}, "LDA": {"a_A": 4.399}, "gap_eV": {"r²SCAN+rVV10": 0.73, "r²SCAN": 0.74, "PBEsol": 0.58, "LDA": 0.54, "HSE06": 1.53}, "last_filled_and_first_empty_levels'_shifts_from_the_wurtzite_phase_eV": {"HSE06": [0.25, -0.1]}}}, "r²SCAN+rVV10_structure_of_the_wurtzite_phase": {"cell_A": [[9.47, 0.0, 0.0], [0.0, 10.935, 0.0], [0.0, 0.0, 9.984]], "fractional_positions": {"Al": "0.0071 0.0031 0.0045; 0.1646 0.2513 0.0035; 0.9987 0.1652 0.2530; 0.1626 0.4148 0.2520; 0.0001 0.9998 0.4998; 0.1639 0.2516 0.4982; 0.9996 0.1657 0.7500; 0.1589 0.4114 0.7525; 0.0029 0.5027 0.0015; 0.1666 0.7492 0.0037; 0.0044 0.6681 0.2495; 0.1633 0.9149 0.2522; 0.9991 0.5008 0.4998; 0.1637 0.7535 0.5008; 0.0015 0.6696 0.7500; 0.1645 0.9167 0.7504; 0.3248 0.0025 0.0042; 0.4927 0.2483 0.0077; 0.3287 0.1683 0.2537; 0.5015 0.4144 0.2517; 0.4998 0.2482 0.4890; 0.3246 0.1617 0.7525; 0.3242 0.5023 0.0100; 0.4980 0.7391 0.0040; 0.4894 0.9127 0.2549; 0.5034 0.7520 0.5028; 0.4995 0.9192 0.7405; 0.8417 0.2543 0.0051; 0.6695 0.1735 0.2540; 0.6689 0.9979 0.4979; 0.8354 0.2518 0.5005; 0.6736 0.1646 0.7435; 0.8410 0.4163 0.7484; 0.6734 0.5016 0.0040; 0.8369 0.7413 0.0052; 0.8457 0.9104 0.2545; 0.6699 0.5009 0.4920; 0.8343 0.7469 0.4995; 0.6691 0.6763 0.7491; 0.8370 0.9152 0.7395", "Mg": "0.3308 0.9989 0.4972; 0.3332 0.6689 0.2518; 0.3316 0.5008 0.4819; 0.3312 0.6745 0.7394; 0.8352 0.4188 0.2514; 0.6647 0.6675 0.2504", "Mo": "0.5011 0.4127 0.7453; 0.6680 0.9997 0.9971", "N": "0.9989 0.0022 0.1909; 0.1624 0.2471 0.1912; 0.9975 0.1653 0.4440; 0.1516 0.4111 0.4400; 0.9982 0.0028 0.6932; 0.1645 0.2482 0.6928; 0.9998 0.1664 0.9406; 0.1662 0.4147 0.9404; 0.0114 0.5063 0.1859; 0.1572 0.7578 0.1880; 0.9986 0.6652 0.4417; 0.1525 0.9148 0.4376; 0.0026 0.5019 0.6941; 0.1513 0.7591 0.6898; 0.0001 0.6668 0.9390; 0.1653 0.9177 0.9425; 0.3308 0.0035 0.1931; 0.5007 0.2442 0.1927; 0.3316 0.1786 0.4402; 0.5143 0.4099 0.4436; 0.3329 0.9999 0.7059; 0.5006 0.2444 0.6933; 0.3322 0.1683 0.9434; 0.4992 0.4124 0.9352; 0.3331 0.4832 0.1945; 0.5013 0.7645 0.1815; 0.3340 0.6805 0.4598; 0.5136 0.9155 0.4384; 0.3377 0.4826 0.7009; 0.5135 0.7599 0.6942; 0.3318 0.6631 0.9496; 0.5034 0.9221 0.9426; 0.6686 0.0019 0.1815; 0.8338 0.2382 0.1886; 0.6690 0.1643 0.4434; 0.8334 0.4163 0.4597; 0.6697 0.0019 0.6944; 0.8333 0.2501 0.6947; 0.6652 0.1673 0.9405; 0.8350 0.4160 0.9392; 0.6546 0.4924 0.1827; 0.8438 0.7551 0.1882; 0.6685 0.6652 0.4573; 0.8334 0.9165 0.4432; 0.6650 0.5012 0.6979; 0.8357 0.7511 0.6930; 0.6692 0.6658 0.9396; 0.8325 0.9176 0.9403"}}, "run_times": ["one phase's search with PET-MAD, and its r²SCAN+rVV10 relaxations in our DFT code, 6 runs (96 atoms): 136 to 333 s each on 8 vCPUs (Intel Xeon).", "one route's r²SCAN+rVV10 relaxations and elastic bands in our DFT code, with starts and steps from PET-MAD (96 atoms): 1,781 s on 8 vCPUs (Intel Xeon).", "r²SCAN+rVV10 single points in our DFT code, with a search for lower electronic states and Bader charges (96 atoms): 1,493 s on 8 vCPUs (Intel Xeon).", "the phases, bands and saddle relaxed again in r²SCAN, in our DFT code, with steps from PET-MAD (96 atoms): 739 s on 8 vCPUs (Intel Xeon).", "r²SCAN single points in our DFT code, with a search for lower electronic states (96 atoms): 417 s on 8 vCPUs (AMD EPYC).", "the phases, bands and saddle relaxed again in PBEsol, in our DFT code, with steps from PET-MAD (96 atoms): 347 s on 8 vCPUs (AMD EPYC).", "PBEsol single points in our DFT code, with a search for lower electronic states (96 atoms): 500 s on 8 vCPUs (Intel Xeon).", "the phases, bands and saddle relaxed again in LDA, in our DFT code, with steps from PET-MAD (96 atoms): 345 s on 8 vCPUs (Intel Xeon).", "LDA single points in our DFT code, with a search for lower electronic states (96 atoms): 423 s on 8 vCPUs (Intel Xeon).", "HSE06 single points in our DFT code, with a search for lower electronic states (96 atoms): 105 s on one H100."]}